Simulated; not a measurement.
{"formula": "Ti4AlGeC2", "space_group": "P-6m2", "property": "electric field gradients and quadrupole couplings", "method": {"name": "r²SCAN", "program": "dft", "known_error": "In our tests on 74 crystals, 83 quadrupole couplings of various elements lay typically 10% from the measured ones, and within 25% four times in five, though small ones can be far off."}, "notes": ["The gradients are for atoms at rest. Vzz is the tensor's principal value of largest size. A coupling is the size of eQVzz/h, for the isotope's tabulated quadrupole moment Q (Stone, IAEA, INDC(NDS)-0833, 2021). A site's number counts its element's sites in the structure's order."], "caution": "Some of these results are doubtful; see the notes after them.", "values": {"sites": {"Ti1": {"Vzz_1e21_V_per_m2": 1.45, "asymmetry": 0.0, "isotope": "49Ti", "quadrupole_coupling_size_MHz": 8.68, "highest_NQR_line_MHz": 1.86}, "Ti2": {"Vzz_1e21_V_per_m2": 2.28, "asymmetry": 0.0, "isotope": "49Ti", "quadrupole_coupling_size_MHz": 13.6, "highest_NQR_line_MHz": 2.91}, "Al": {"Vzz_1e21_V_per_m2": -4.46, "asymmetry": 0.0, "Vzz_axis": "along c", "isotope": "27Al", "quadrupole_coupling_size_MHz": 15.8, "highest_NQR_line_MHz": 4.74}, "Ge": {"Vzz_1e21_V_per_m2": -22.1, "asymmetry": 0.0, "isotope": "73Ge", "quadrupole_coupling_size_MHz": 105, "highest_NQR_line_MHz": 17.4}, "C": {"Vzz_1e21_V_per_m2": 0.22, "asymmetry": 0.0}}}, "structure": {"cell": {"a": 3.071, "c": 13.297}, "sites": [["Ti", "2g", 0, 0, 0.3428], ["Ti", "2h", "1/3", "2/3", 0.1701], ["Al", "1a", 0, 0, 0], ["Ge", "1d", "1/3", "2/3", 0.5], ["C", "2i", "2/3", "1/3", 0.2562]], "relaxed_in": "r²SCAN", "starting_structure": "a calculated one from the Open Quantum Materials Database"}, "ground_state": {"method": "r²SCAN", "program": "dft", "energy_above_hull_meV_per_atom": 17, "magnetic_order": "none"}, "notes_on_the_results": {"notes": ["By Löwdin's projections, Al's p orbital along the axis of Vzz holds 1.06 electrons, and the two across it 0.69 each on average. These counts move charge from anions to cations, so they compare only between sites with like neighbours, and to about 0.03 electron. In our tests such counts followed large changes of a gradient, but not always those of about 10%.", "At Ti1, Ti2, Ge and C, a coarser mesh of k-points may change the gradient by up to a quarter, or by 0.04 × 10²¹ V/m² where it is small."]}, "run_times": {"this_property": ["r²SCAN single point with electric field gradients (8 atoms, 5,103 k-points): 11 s on 16 vCPUs (AMD EPYC).", "r²SCAN single point with electric field gradients (8 atoms, 2,205 k-points): 24 s on 4 vCPUs (AMD EPYC).", "r²SCAN single point (8 atoms, 1,024 k-points): 19 s on 4 vCPUs (AMD EPYC).", "Together these used 5.8 vCPU-minutes."]}}